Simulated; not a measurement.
{"formula": "Pr3Ru2Ge2", "space_group": "Pbcm", "property": "electric field gradients and quadrupole couplings", "method": {"name": "r²SCAN", "program": "our DFT code", "known_error": "In our tests on 74 crystals, 83 quadrupole couplings of various elements lay typically 10% from the measured ones, and within 25% four times in five, though small ones can be far off."}, "notes": ["The gradients are for atoms at rest. Vzz is the tensor's principal value of largest size. A coupling is the size of eQVzz/h, for the isotope's tabulated quadrupole moment Q (Stone, IAEA, INDC(NDS)-0833, 2021). A site's number counts its element's sites in the structure's order.", "In our tests on five metals of lanthanides with 4f in the core, each relaxed in both codes, our DFT code's and VASP's gradients at atoms other than the lanthanide and Pt differed by up to a quarter, and small ones and their asymmetries by more.", "Any hyperfine field from the 4f moments of Pr is left out.", "The remaining notes are on the crystal's structure and ground state.", "Pr is calculated as trivalent, with its 4f electrons held in the core, so their moment and levels are left out. Its PAW file is pslibrary's, regenerated with an added f projector that was set by agreement with VASP."], "caution": "Some of these results are doubtful; see the notes after them.", "values": {"sites": {"Pr1": {"Vzz_1e21_V_per_m2": null}, "Pr2": {"Vzz_1e21_V_per_m2": null}, "Ru": {"Vzz_1e21_V_per_m2": 15.1, "asymmetry": 0.44, "isotope": "101Ru", "quadrupole_coupling_size_MHz": 168, "highest_NQR_line_MHz": 48.7}, "Ge1": {"Vzz_1e21_V_per_m2": -6.37, "asymmetry": 0.36, "Vzz_axis": "at 15° to its shortest bond (to Ru)", "isotope": "73Ge", "quadrupole_coupling_size_MHz": 30.2, "highest_NQR_line_MHz": 4.98}, "Ge2": {"Vzz_1e21_V_per_m2": 3.75, "asymmetry": 0.57, "Vzz_axis": "at 88° to its shortest bond (to Ru)", "isotope": "73Ge", "quadrupole_coupling_size_MHz": 17.8, "highest_NQR_line_MHz": 2.88}}}, "structure": {"cell": {"a": 5.781, "b": 7.989, "c": 13.723}, "sites": [["Pr", "4d", 0.1286, 0.2378, 0.25], ["Pr", "8e", 0.3494, 0.5968, 0.0985], ["Ru", "8e", 0.1465, 0.5298, 0.5894], ["Ge", "4c", 0.1108, 0.25, 0], ["Ge", "4d", 0.3597, 0.8896, 0.25]], "relaxed_in": "r²SCAN", "starting_structure": "a calculated one from the Materials Project"}, "ground_state": {"method": "r²SCAN", "program": "our DFT code", "energy_above_hull_meV_per_atom": 11, "magnetic_order_without_4f_moments": "none"}, "notes_on_the_results": {"notes": ["In 10²¹ V/m², Vzz comes out as +10.6 (asymmetry 0.62) at Pr1 and +15.1 (asymmetry 0.89) at Pr2. That isn't given as a value, since the 4f electrons are frozen as a round shell, which leaves out their own gradient.", "By Löwdin's projections, Ge1's p orbital along the axis of Vzz holds 1.00 electrons, and the two across it 0.98 each on average; Ge2's p orbital along the axis of Vzz holds 1.01 electrons, and the two across it 1.06 each on average. These counts move charge from anions to cations, so they compare only between sites with like neighbours, and to about 0.03 electron. In our tests an imbalance of under 0.2 electron followed the gradient poorly.", "At Ru, a coarser mesh of k-points may change the gradient by up to a quarter, or by 0.04 × 10²¹ V/m² where it is small.", "Where the asymmetry is near 1, Vzz's sign and axis say little."]}, "run_times": {"this_property": ["Our DFT code, r²SCAN single point with electric field gradients, 2 runs (28 atoms): 34 s (108 k-points) and 61 s (168 k-points) on 16 vCPUs (Intel Xeon).", "Our DFT code, r²SCAN single point (28 atoms, 140 k-points): 63 s on 16 vCPUs (Intel Xeon).", "Together these used 42 vCPU-minutes."]}}